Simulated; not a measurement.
{"property": "core-level binding energies and their shifts (XPS)", "surface": "hydroxylated monoclinic ZrO₂(-111), with 4.5 bridging OH per nm²", "species": "MgCp2 (bis(cyclopentadienyl)magnesium), adsorbed whole. Its Mg is bonded to 2 O of the surface; 1 of its C is bonded to 1 Zr of the surface. Within the adsorbate 2 Mg–C bonds opened. Within the slab 1 Zr–O bond opened.", "structure_from": "r²SCAN+rVV10 in our DFT code relaxed it, after a search with a learned potential. It's the lowest structure found in which the adsorbate stays whole, and its reactions, which may lead lower, weren't searched for. In that functional it lies at -1.67 eV from the clean slab and the free adsorbate.", "series": ["Core levels after adsorption of the compounds MCp2 on hydroxylated monoclinic ZrO₂(-111), with 4.5 bridging OH per nm², changing the central atom M", "Core levels after adsorption of MgCp2 on hydroxylated crystalline oxides, changing the oxide", "Core levels after adsorption of MgCp2 on monoclinic ZrO₂(-111), changing how the surface is ended"], "slab": "The slab was cut from the bulk crystal, with 3 trilayers, of which the lowest is held. Water was split on it, at places that were sought with the learned potential PET-MAD and ranked in r²SCAN+rVV10. Its back has the same ending, which is held too. Here its cell has 22 H, 78 O, 36 Zr, Mg and 10 C in all, on 1.33 nm², which makes 0.75 of the added species per nm². Every OH bridges two Zr, whereas half of those on the like face of HfO₂ are terminal, so the two differ in their sites as well as their cation.", "definition": "A binding energy is the energy that takes one electron out of that atom's core shell, with the other electrons relaxed and the nuclei held, as in the main line of an X-ray photoelectron spectrum (XPS). It counts from the clean face's vacuum level, with the substrate's own lines held where they are on the clean face, as spectra are aligned in practice. A measured spectrum counts from the sample's Fermi level, and so lies several eV lower, so it's the distances between the lines here, the substrate's included, that compare with one. A shift is this line less the other, so that a positive one is a higher binding energy. Its initial-state part is the change in the depth of the shell's Kohn–Sham level without a hole, and its final-state part is the rest, which is negative where the hole is better screened. Satellites, multiplets and vibrations are left out.", "method": "Plane-wave PAW DFT in VASP 6.6.1, in r²SCAN, HSE06 and PBEsol, all on that one structure, with a cutoff of 450 eV, real-space projectors, Gaussian smearing of 0.05 eV, the Γ point, and the Coulomb kernel cut off across the vacuum. The PAW files are H, O, Zr_sv, Mg_GW and C. Each energy is the difference of two self-consistent total energies, with and without the hole (ΔSCF). The hole is spherical and has no spin, and the rest of the core is frozen. The runs have no spin. The electron leaves the slab. Our own classical correction turns the thin slab, with a hole in every cell, into a thick solid with one hole. It treats the hole as a charge in a layered dielectric (after Komsa and Pasquarello, Phys. Rev. Lett. 110, 095505, 2013), whose permittivity is the slab's own answer to a field in r²SCAN. With a hole the bands' fillings are held, with few or no empty bands, so VASP's warnings of too few bands and of their order are expected. The energy is minimised until a step gains under 3 meV, or for at most 16 steps (twice, if those still gain over 30), in PBEsol from the ground state's orbitals, and then in each other functional from the last one's. That aims at the state which grows out of the ground state, though where the hole pulls an empty level down, electrons can drift into it. Charges are Bader's, from critic2, and count the hole's own. They're only a rough guide to a shift, since a hole makes its atom's basin swell, and the border between two atoms of one element moves easily. So a species' gain of Bader electrons overstates what the hole draws from the slab, most of all where its atom is bonded to the surface. A bond here is a distance within about 0.4 Å of the sum of two covalent radii.", "scale": "The calculation gives only differences, so each functional is made to match one measured line of each element, which no shift depends on: Mg 2p3/2 at 49.5 eV from the Fermi level in magnesium (as given by the X-Ray Data Booklet), with HSE06 made to match r²SCAN on MgCp2 gas instead; C 1s at 290.84 eV in CH4 gas (as given by Wang and Chong, 2025); Zr 3d5/2 at 178.8 eV from the Fermi level in zirconium (as given by the X-Ray Data Booklet), with HSE06 made to match r²SCAN on ZrCl4 gas instead; O 1s at 539.9 eV in H2O gas (as given by Ozaki et al., 2016). ", "known_errors": "Our lab check was on OH, water and small molecules on oxides, half of them on TiO₂. r²SCAN missed 14 measured shifts between two lines of one element in one sample by 0.30 eV on average, or 11% of their mean size (HSE06 by 0.31 eV and PBEsol by 0.29 eV), and by 1.1 at most, and had the right sign in 14 of the 14 of 0.2 eV or more. It missed 4 distances between lines of unlike elements by 0.34 eV on average, or 0.16% (HSE06 by 0.26 eV and PBEsol by 0.53 eV), and by 0.5 at most. That met our own marks. It had no case like this one, with such a species on this sort of substrate, so these values' errors may be larger. A transition metal's own line in a compound is less sure: r²SCAN missed 6 measured shifts of Ti, Cr, Fe and Co between gases by 0.45 eV on average, or 18% (HSE06 by 0.30 eV). The scale of Mg and Zr is set in a metallic crystal, and carries over to other materials less well. On such scales r²SCAN's binding energies of gases were off from measurements by -0.1 to +0.1 eV for Sn, -1.2 to -0.3 eV for Ti, -1.1 to -0.3 eV for Cr, +0.3 to +0.4 eV for Fe and +0.2 to +0.9 eV for Co (at most 0.3%), and no other element was tested. A distance between such a line and another element's has that error too, and shifts between like compounds should be surer. On the molecules by which we chose the PAW files, r²SCAN's shifts differed on average from those of all-electron PySCF, whose whole core relaxes, by 0.29 eV for Mg (12%; 4 molecules; 0.07 eV in the final-state part alone), 0.05 eV for C (1%; 10 molecules; 0.03 eV in the final-state part alone), 0.05 eV for Zr (2%; 4 molecules; 0.05 eV in the final-state part alone) and 0.03 eV for O (2%; 8 molecules; 0.05 eV in the final-state part alone). In tests on a few insulators and semiconductors, a line moved by 0.03 eV on average and 0.16 at most with the holes twice as far apart, at the same coverage (21 holes, in PBEsol); by 0.03 eV on average and 0.10 at most with a thicker slab (9 holes, in PBEsol); by 0.01 eV on average and 0.08 at most with a finer k-mesh (15 holes, in PBEsol); by 0.03 eV on average and 0.13 at most with a cutoff of 600 eV and exact projectors (9 holes, in r²SCAN). Between our thin slabs of one compound, the distance of the substrate's own lines from each other varies by up to about 0.4 eV (0.7 in SrTiO₃). No shift of a surface species from a free molecule was checked against measurements, and such a one also has the error of the face's vacuum level. The lines are for this coverage, and include the field of the species in the other cells. In three PBEsol tests outside metals, a quarter of the coverage moved a line by 0.14 to 0.37 eV, or 14 to 27% of the species' change to the vacuum level. A line also depends on its structure: bonds 0.02 Å shorter moved one molecule's Hf 4f by 0.22 eV.", "doubts_on_the_structure": ["It counts as whole, but has 3 Mg–C bonds stretched by over 18%, and so has gone part of the way to a reaction."], "substrate": {"about": "Its own lines are of a hole on one atom near the clean slab's middle, which is only 5 Å under its outermost atoms, moved by their initial-state shifts to the mean of that element's atoms there.", "binding_energy_eV": {"Zr 3d5/2": {"r²SCAN": 186.1, "HSE06": 186.12, "PBEsol": 185.78}, "O 1s": {"r²SCAN": 534.66, "HSE06": 534.63, "PBEsol": 534.83}}, "standard_deviation_of_those_atoms'_levels_in_r²SCAN_eV": {"Zr": 0.05, "O": 0.22}, "electronic_permittivity_in_the_slab's_middle_in_r²SCAN": 4.9, "change_of_the_vacuum_level_from_the_clean_face's_in_r²SCAN_eV": 0.56}, "lines": [{"line": "Mg 2p3/2", "atom": "Mg1", "which_is": "Mg in MgCp2, bonded to 5 C, and to 2 O of the surface", "atoms_like_it_with_itself": 1, "bond_lengths_ang": {"C": [2.32, 2.4, 2.42, 2.53, 2.54], "surface O": [2.0, 2.1]}, "height_over_the_clean_face's_outermost_heavy_atom_ang": 1.2, "binding_energy_eV": {"r²SCAN": 54.86, "HSE06": 54.91, "PBEsol": 54.65}, "shifts": [{"from": "free MgCp2's Mg bonded to 10 C", "eV": {"r²SCAN": -1.8, "HSE06": -1.75, "PBEsol": -1.85}, "initial-state_part_in_r²SCAN_eV": -0.69, "final-state_part_in_r²SCAN_eV": -1.11}], "in_r²SCAN": {"bader_charge_without_and_with_the_hole_e": [1.67, 2.14], "species'_gain_of_bader_electrons_with_the_hole": 0.2, "correction_for_the_hole's_images_already_included_eV": 2.68}}, {"line": "C 1s", "atom": "C2", "which_is": "C in MgCp2, bonded to H and 2 C, and to Zr of the surface", "atoms_like_it_with_itself": 1, "bond_lengths_ang": {"H": [1.09], "C": [1.43, 1.43], "surface Zr": [2.68]}, "height_over_the_clean_face's_outermost_heavy_atom_ang": 1.4, "binding_energy_eV": {"r²SCAN": 288.01, "HSE06": 288.04, "PBEsol": 288.14}, "shifts": [{"from": "free MgCp2's C bonded to H, 2 C and Mg", "eV": {"r²SCAN": -1.96, "HSE06": -1.97, "PBEsol": -1.94}, "initial-state_part_in_r²SCAN_eV": -0.56, "final-state_part_in_r²SCAN_eV": -1.4}], "in_r²SCAN": {"bader_charge_without_and_with_the_hole_e": [-0.34, -1.31], "species'_gain_of_bader_electrons_with_the_hole": 0.18, "correction_for_the_hole's_images_already_included_eV": 2.7}}, {"line": "C 1s", "atom": "C3", "which_is": "C in MgCp2, bonded to H, 2 C and Mg", "atoms_like_it_with_itself": 5, "bond_lengths_ang": {"H": [1.08], "C": [1.41, 1.43], "Mg": [2.32]}, "height_over_the_clean_face's_outermost_heavy_atom_ang": 2.4, "binding_energy_eV": {"r²SCAN": 288.1, "HSE06": 288.15, "PBEsol": 288.22}, "shifts": [{"from": "free MgCp2's C bonded to H, 2 C and Mg", "eV": {"r²SCAN": -1.87, "HSE06": -1.86, "PBEsol": -1.87}, "initial-state_part_in_r²SCAN_eV": -0.59, "final-state_part_in_r²SCAN_eV": -1.28}], "in_r²SCAN": {"bader_charge_without_and_with_the_hole_e": [-0.28, -1.34], "species'_gain_of_bader_electrons_with_the_hole": 0.15, "range_of_the_like_atoms'_initial-state_shifts_from_this_one_eV": [-0.06, 0.05], "correction_for_the_hole's_images_already_included_eV": 2.77}}, {"line": "C 1s", "atom": "C4", "which_is": "C in MgCp2, bonded to H and 2 C", "atoms_like_it_with_itself": 4, "bond_lengths_ang": {"H": [1.08], "C": [1.39, 1.43]}, "height_over_the_clean_face's_outermost_heavy_atom_ang": 1.6, "binding_energy_eV": {"r²SCAN": 287.86, "HSE06": 287.91, "PBEsol": 287.96}, "shifts": [{"from": "free MgCp2's C bonded to H, 2 C and Mg", "eV": {"r²SCAN": -2.11, "HSE06": -2.1, "PBEsol": -2.12}, "initial-state_part_in_r²SCAN_eV": -0.77, "final-state_part_in_r²SCAN_eV": -1.34}], "in_r²SCAN": {"bader_charge_without_and_with_the_hole_e": [0.0, -1.23], "species'_gain_of_bader_electrons_with_the_hole": 0.15, "range_of_the_like_atoms'_initial-state_shifts_from_this_one_eV": [-0.06, 0.15], "correction_for_the_hole's_images_already_included_eV": 2.73}}, {"line": "Zr 3d5/2", "atom": "Zr5", "which_is": "surface Zr bonded to 6 O, and to C of the species", "atoms_like_it_with_itself": 1, "bond_lengths_ang": {"O": [2.05, 2.14, 2.15, 2.21, 2.22, 2.25], "species C": [2.68]}, "height_over_the_clean_face's_outermost_heavy_atom_ang": -1.2, "doubt": "Its energy was slow to settle, probably as electrons drifted into a level that the hole pulls down. So every functional's value may include some or all of that transfer, and a measured line may be split, or lie higher. ", "binding_energy_eV": {"r²SCAN": 186.2, "HSE06": 186.24, "PBEsol": 185.89}, "shifts": [{"from": "the substrate's own line", "eV": {"r²SCAN": 0.1, "HSE06": 0.11, "PBEsol": 0.11}, "initial-state_part_in_r²SCAN_eV": 0.26, "final-state_part_in_r²SCAN_eV": -0.16}], "in_r²SCAN": {"bader_charge_without_and_with_the_hole_e": [2.63, 2.6], "correction_for_the_hole's_images_already_included_eV": 2.46}}, {"line": "O 1s", "atom": "O6", "which_is": "surface O bonded to 3 Zr, and to Mg of the species", "atoms_like_it_with_itself": 1, "bond_lengths_ang": {"Zr": [2.21, 2.25, 2.27], "species Mg": [2.1]}, "height_over_the_clean_face's_outermost_heavy_atom_ang": -0.8, "binding_energy_eV": {"r²SCAN": 534.43, "HSE06": 534.41, "PBEsol": 534.59}, "shifts": [{"from": "the substrate's own line", "eV": {"r²SCAN": -0.23, "HSE06": -0.23, "PBEsol": -0.24}, "initial-state_part_in_r²SCAN_eV": -0.21, "final-state_part_in_r²SCAN_eV": -0.02}], "in_r²SCAN": {"bader_charge_without_and_with_the_hole_e": [-1.42, -0.87], "correction_for_the_hole's_images_already_included_eV": 2.46}}, {"line": "O 1s", "atom": "O7", "which_is": "surface O bonded to H and Zr, and to Mg of the species", "atoms_like_it_with_itself": 1, "bond_lengths_ang": {"H": [0.96], "Zr": [2.13], "species Mg": [2.0]}, "height_over_the_clean_face's_outermost_heavy_atom_ang": 0.5, "binding_energy_eV": {"r²SCAN": 536.12, "HSE06": 536.06, "PBEsol": 536.13}, "shifts": [{"from": "the substrate's own line", "eV": {"r²SCAN": 1.46, "HSE06": 1.42, "PBEsol": 1.3}, "initial-state_part_in_r²SCAN_eV": 0.28, "final-state_part_in_r²SCAN_eV": 1.18}], "in_r²SCAN": {"bader_charge_without_and_with_the_hole_e": [-1.35, -0.9], "correction_for_the_hole's_images_already_included_eV": 2.54}}], "agreement_of_the_functionals": {"shifts_whose_sign_they_agree_on": 6, "shifts_whose_sign_they_disagree_on": 0, "other_shifts_within_0.1_eV_of_zero_in_one_or_more": 1, "their_mean_span": "0.05 eV, or 3% of the shifts' mean size"}, "clean_face's_top_atoms'_binding_energies_in_r²SCAN_eV": ["O bonded to H and 2 Zr, 0.0 Å deep: 535.68", "O bonded to H and 2 Zr, 0.3 Å deep: 536.22", "Zr bonded to 7 O, 1.2 Å deep: 186.55", "O bonded to 3 Zr, 1.2 Å deep: 534.07", "Zr bonded to 6 O, 1.7 Å deep: 185.88", "O bonded to 4 Zr, 2.6 Å deep: 534.58", "Zr bonded to 7 O, 2.0 Å deep: 186.24", "O bonded to 3 Zr, 1.8 Å deep: 534.34", "O bonded to 3 Zr, 2.8 Å deep: 534.17"], "structure": {"about": "In Å, with z along the outward normal. The atoms with lines are numbered, and the rest of the species and the slab's nearest atoms follow.", "cell_ang": [[11.97, 0.0, 0.0], [-4.981, 11.115, 0.0], [0.0, 0.0, 25.0]], "atoms": ["Mg1 0.00 0.00 0.00", "C2 0.83 2.80 0.13", "C3 1.00 1.77 1.12", "C4 -0.45 3.38 0.36", "Zr5 1.26 2.25 -2.46", "O6 0.31 0.25 -2.07", "O7 -1.84 0.31 -0.73", "C -0.33 -2.30 0.59", "C -0.35 -1.69 1.85", "C 0.96 -1.24 2.14", "C 1.79 -1.55 1.06", "C 0.99 -2.20 0.07", "H -1.16 -2.80 0.11", "H -1.21 -1.58 2.49", "H 1.27 -0.71 3.03", "H 2.85 -1.37 0.99", "H 1.43 -2.84 -0.69", "C -1.08 2.70 1.40", "C -0.19 1.70 1.87", "H -2.07 2.89 1.78", "H -0.38 1.04 2.70", "H 1.92 1.25 1.34", "H 1.67 3.35 -0.28", "H -0.85 4.23 -0.17", "H -2.59 0.58 -0.20", "O 2.26 1.41 -4.03", "O 1.97 -3.60 -2.57", "Zr -1.80 0.65 -2.83", "O 0.19 4.10 -2.28", "O 2.70 3.84 -2.44", "O -0.56 2.19 -3.71", "Zr 0.76 -1.78 -2.80", "O 2.97 1.20 -1.52", "H 2.01 -6.84 -0.88", "H -2.88 -1.74 -1.06", "H 4.33 -1.20 -0.85", "H -1.90 -4.90 -0.81", "O -0.52 -3.32 -2.22", "O 2.19 -6.13 -1.51", "H 3.46 1.67 -0.83", "O -1.32 -1.27 -3.54", "O -3.78 0.07 -2.67", "O -3.41 -2.41 -1.51", "O 2.74 -1.19 -2.97", "O 4.80 -1.94 -1.25", "O -2.88 2.48 -2.70", "Zr 0.47 -5.22 -2.50", "Zr -1.66 4.10 -3.21"]}, "run_times": ["the ground state of a slab in VASP, in PBEsol and then r²SCAN and then HSE06, with its answer to a field (147 atoms): 3,384 s on 16 vCPUs (AMD EPYC).", "a core hole of a slab in VASP, in PBEsol and then r²SCAN and then HSE06, 7 runs (147 atoms): 1,509 to 2,641 s each on 16 vCPUs (AMD EPYC, Intel Xeon)."]}